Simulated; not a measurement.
{"formula": "NH4VBP2O8(OH)", "space_group": "P2_1/c", "property": "relaxed structure and formation energy", "method": {"name": "r²SCAN+U (U = 1 eV on V)", "program": "dft", "known_error": "On oxides and halides with a U in our tests, it missed measured formation enthalpies by 0.03 eV per atom and volumes by 1% on average. Its competing phases and elements may have used any of our builds. Put on one zero, their energies agreed within 0.13 meV per atom in nine of ten, but about one magnetic run in fifty ended in another state."}, "notes": ["The hull is built from a list of measured and predicted phases of these elements, in the same method. Most of those were relaxed by a learned potential and then loosely by DFT, which in a few left the potential's cell as it was.", "The energies of the metals with a U, and of O₂, F₂ and Cl₂, each have a shift that is fitted to measured formation enthalpies.", "The formation energy leaves out zero-point energy, which matters with so much hydrogen, and in our tests those of compounds rich in N–H bonds lay 0.06 to 0.19 eV per atom below their measured enthalpies.", "A label such as H1 counts that element's sites, in the structure's order.", "Our list of phases has no other structure of this formula, so none was compared.", "In our tests on oxides, the gap in r²SCAN with a U missed measured ones by 0.5 eV on average, and was about as often too wide as too narrow.", "r²SCAN+U can choose the wrong magnetic order, or give one to a crystal that really has none."], "caution": "Some of these results are doubtful; see the notes after them.", "values": {"formation_energy_eV_per_atom": -1.929, "energy_above_hull_meV_per_atom": 0, "band_gap_eV": 1.75, "gap_is_direct": true, "least_direct_gap_eV": 1.75, "density_g_per_cm3": 2.57, "volume_Å3_per_atom": 9.75, "magnetic_order": "antiferromagnetic", "kind_of_order_is_decided_in_this_method": false, "net_moment_μB_per_formula_unit": 0.0, "dimensions_of_bonding": 3, "is_polar": false, "nearest_neighbours_Å": {"H–O": 0.97, "N–H": 1.02, "B–O": 1.46, "P–O": 1.51, "V–O": 1.95}, "neighbours": {"N": "4 H (1 at 1.02, 2 at 1.03 and 1 at 1.04 Å)", "H1 and H4": "1 N at 1.02 to 1.03 Å, facing 1 O at 2.01 to 2.18 Å (N–H···O 149 to 165°)", "H2 and H3": "1 N at 1.03 to 1.04 Å, facing 1 O at 1.79 to 1.90 Å (N–H···O 165 to 173°)", "H5": "1 O at 0.97 Å, facing 1 O at 2.77 Å (O–H···O 116°, beyond van der Waals contact)", "V": "6 O at 1.95 to 2.08 Å [VO₆ octahedron, angles 85 to 96°]", "B": "4 O (3 at 1.46 and 1 at 1.49 Å)", "P1 and P2": "4 O at 1.51 to 1.57 Å", "O1, O2, O3, O6 and O7": "1 P at 1.51 to 1.54 Å and 1 V at 1.95 to 2.08 Å (P–O–V 127 to 142°)", "O4, O8 and O9": "1 B at 1.46 Å and 1 P at 1.56 to 1.57 Å (B–O–P 123 to 133°)", "O5": "1 H at 0.97 Å, 1 B at 1.49 Å and 1 V at 2.05 Å (B–O–V 120°)"}, "lowest_mixture_of_other_formulas": [{"formula": "(NH4)2HPO4", "space_group": "P2_1/c", "share_of_atoms": 0.361, "formation_energy_eV_per_atom": -1.106, "structure_is_from": "the Materials Project"}, {"formula": "VPO4", "space_group": "Cmcm", "share_of_atoms": 0.226, "formation_energy_eV_per_atom": -2.574, "structure_is_from": "the Materials Project"}, {"formula": "BPO4", "space_group": "I-4", "share_of_atoms": 0.18, "formation_energy_eV_per_atom": -2.579, "structure_is_from": "the Materials Project"}, {"formula": "VPO4·H2O", "space_group": "C2/c", "share_of_atoms": 0.135, "formation_energy_eV_per_atom": -2.11, "structure_is_by_analogy": true}, {"formula": "NH4B3O5", "space_group": "C2/c", "share_of_atoms": 0.098, "formation_energy_eV_per_atom": -1.814, "structure_is_from": "the Materials Project"}], "energy_above_that_mixture_meV_per_atom": -21}, "measured": ["The calculation began from the structure of COD 1537076 (Kritikos et al., Solid State Sciences 3, 649, 2001).", "Measured: density 2.579 g/cm³ (monoclinic, single crystal, calculated from X-ray cell)."], "structure": {"cell": {"a": 9.457, "b": 8.256, "c": 9.772, "beta": 103.71}, "sites": [["N", "4e", 0.1704, 0.0929, 0.0665], ["H", "4e", 0.1024, 0.1858, 0.0232], ["H", "4e", 0.1361, 0.0459, 0.1516], ["H", "4e", 0.1699, 0.0038, -0.0073], ["H", "4e", 0.2733, 0.1363, 0.1049], ["H", "4e", 0.3922, 0.09, 0.4999], ["V", "4e", 0.2126, 0.6527, 0.9333], ["B", "4e", 0.3317, 0.065, 0.6902], ["P", "4e", 0.0768, 0.5614, 0.2043], ["P", "4e", 0.4219, 0.7446, 0.7204], ["O", "4e", 0.0735, 0.5114, 0.8039], ["O", "4e", 0.084, 0.6672, 0.0786], ["O", "4e", 0.1164, 0.6515, 0.3462], ["O", "4e", 0.1865, 0.0833, 0.7155], ["O", "4e", 0.3113, 0.05, 0.5345], ["O", "4e", 0.3475, 0.6297, 0.801], ["O", "4e", 0.3706, 0.7263, 0.5614], ["O", "4e", 0.4081, 0.5758, 0.2639], ["O", "4e", 0.4098, 0.2146, 0.7369]], "relaxed_in": "r²SCAN+U (U = 1 eV on V)", "before_relaxation": {"source": "a measured one from the Crystallography Open Database", "space_group": "P2_1/c", "cell": {"a": 9.425, "b": 8.269, "c": 9.697, "beta": 102.26}, "sites": [["N", "4e", 0.1791, 0.0964, 0.0615], ["H", "4e", 0.132, 0.154, 0.044], ["H", "4e", 0.183, 0.055, 0.168], ["H", "4e", 0.187, 0.02, 0.005], ["H", "4e", 0.278, 0.123, 0.077], ["H", "4e", 0.379, 0.089, 0.492], ["V", "4e", 0.2133, 0.6488, 0.9325], ["B", "4e", 0.3336, 0.0624, 0.6919], ["P", "4e", 0.0757, 0.563, 0.2055], ["P", "4e", 0.4224, 0.7423, 0.7171], ["O", "4e", 0.0758, 0.5065, 0.8073], ["O", "4e", 0.0894, 0.6658, 0.0784], ["O", "4e", 0.112, 0.6553, 0.3452], ["O", "4e", 0.1857, 0.0815, 0.7191], ["O", "4e", 0.3173, 0.0522, 0.5359], ["O", "4e", 0.3476, 0.6281, 0.7996], ["O", "4e", 0.3687, 0.7245, 0.5592], ["O", "4e", 0.4088, 0.5804, 0.2642], ["O", "4e", 0.4108, 0.2107, 0.745]]}}, "notes_on_the_results": {"notes": ["DFT reaches this structure both by itself and after a learned potential has taken the relaxation's first steps. No distortion of lower symmetry was looked for, except any that an order of spins or orbitals brings, so the crystal may be unstable against one.", "Through its 6 O, V shares corners with 1 B and 5 P. Through its 4 O, B shares corners with 1 V and 3 P. Through its 4 O, P1 shares corners with 3 V and 1 B. Through its 4 O, P2 shares corners with 2 V and 2 B. That count leaves out N.", "The formation energy is relative to N₂ molecules, H₂ molecules, V's fitted energy, α-rhombohedral B, black P (measured enthalpies usually start from red P or else from white P, which lies higher) and O₂'s fitted energy.", "The relaxed crystal is itself among the listed phases, one from the Materials Project, and the Materials Project or the COD lists a sample in its space group.", "The magnetic order is undecided, since the lowest states are too close to rank with confidence.", "The gap depends on the order: in r²SCAN+U and on the same k-points, another state, with a net moment of 1.0 μB per formula unit, has a gap that is 0.10 eV narrower.", "Occupations of the d shells' natural orbitals, out of 1 for each spin, with U = 1 eV on V: V, majority 0.99 × 2, 0.25, 0.20, 0.13 and minority 0.21, 0.18, 0.10, 0.06, 0.05.", "The electrons with a U may settle in several states, and this is the lowest that a search found in this cell.", "The band gap is direct, at the zone-boundary point k = (0.5, 0, −0.5). The valence bands are as high at the zone-boundary point k = (0.5, 0.5, −0.5), to within 0.01 eV. Here k is in the reciprocal axes of the conventional cell."]}, "run_times": {"relaxation_and_ground_state": ["The learned potential PET-OMat, first guess at the structure, which DFT may not use (76 atoms): 23 s on 4 vCPUs (Intel Xeon).", "r²SCAN+U single point, 23 runs: from 13 s (76 atoms, 18 k-points, light settings) to 49 s (152 atoms, 9 k-points, spin-polarised, light settings) on 16 vCPUs (AMD EPYC), summing to 11 min.", "r²SCAN+U search for the lowest filling of the orbitals, 3 runs (76 atoms, 6 k-points, spin-polarised, light settings): 32 s to 7.1 min each on 16 vCPUs (AMD EPYC), summing to 10 min.", "r²SCAN+U relaxation, 5 runs (76 atoms, spin-polarised): from 51 s (8 k-points, 10 steps) to 2.8 min (60 k-points, 2 steps) on 16 vCPUs (AMD EPYC), summing to 7.8 min.", "r²SCAN+U single point with band energies, 2 runs (76 atoms, 60 k-points, spin-polarised): 92 s (bands at 60 k-points) and 2.0 min (bands at 70 k-points) on 16 vCPUs (AMD EPYC).", "Together these used 8.6 vCPU-hours."]}}